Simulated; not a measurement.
{"formula": "C17H17ClN2O3", "space_group": "P-1", "property": "point defect", "of": {"defect": "F on O's site", "site": ["O", "2i", 0.2137, 0.9141, 0.3545]}, "method": {"name": "HSE06 supercell at one k-point, with the atoms held where r²SCAN+rVV10 left them after a search in PBEsol, and corrected for its size", "program": "VASP 6.6.1, with our DFT code for the band gap and the permittivities, and pydefect 0.10.1 for the correction"}, "notes": ["Charges from +1 to −1 were calculated, in a supercell of 160 atoms whose images lie 10.7 Å apart. There, at one mean-value k-point, away from Γ, VASP relaxed 13 defect structures with PBEsol, and then, with r²SCAN+rVV10, the best at each charge that the defect held. A relaxation stops, often at its first step in the second functional, once it is predicted to gain under 4 meV more in the first or 8 meV in the second, and that gain is counted. One that runs out of steps may have up to 50 meV left. The size correction (after Kumagai and Oba) uses a static permittivity of 3.1 to 3.6 by axis. Of three sites it is on the one that is lowest at a charge of +1, by 0.87 and 1.95 eV in PBEsol. Its other charges were started only there, and on another site its levels may differ.", "Only the nearest neighbours are listed, so longer bonds may be left out.", "The remaining notes are on the crystal's structure and ground state.", "In a crystal of molecules, the gap in r²SCAN+rVV10 was typically 35 to 45% narrower than by G₀W₀ in our tests."], "caution": "Some of these results are doubtful; see the notes after them.", "values": {"host_band_gap_eV": 3.48, "stable_charges": [1, 0, -1], "transition_levels": [{"charges": "+1/0", "above_valence_band_eV": 1.09, "below_conduction_band_eV": 2.39}, {"charges": "0/-1", "above_valence_band_eV": 2.27, "below_conduction_band_eV": 1.21}]}, "structure": {"cell": {"a": 8.297, "b": 9.509, "c": 11.107, "alpha": 112.41, "beta": 97.36, "gamma": 106.4}, "sites": [["C", "2i", 0.0124, 0.4633, 0.2704], ["C", "2i", 0.1009, 0.9589, 0.3169], ["C", "2i", 0.0781, 0.1029, 0.6707], ["C", "2i", 0.1038, 0.5289, 0.8399], ["C", "2i", 0.1259, 0.2681, 0.6715], ["C", "2i", 0.1493, 0.6498, 0.9719], ["C", "2i", 0.1649, 0.3999, 0.8151], ["C", "2i", 0.1788, 0.8751, 0.6742], ["C", "2i", 0.1951, 0.0293, 0.665], ["C", "2i", 0.2527, 0.6448, 0.0776], ["C", "2i", 0.3127, 0.2299, 0.1803], ["C", "2i", 0.3006, 0.1063, 0.235], ["C", "2i", 0.2668, 0.3942, 0.922], ["C", "2i", 0.2786, 0.2976, 0.611], ["C", "2i", 0.311, 0.5158, 0.0527], ["C", "2i", 0.307, 0.4174, 0.5648], ["C", "2i", 0.3934, 0.2189, 0.6141], ["H", "2i", 0.0132, 0.2681, 0.6091], ["H", "2i", 0.0404, 0.3517, 0.2312], ["H", "2i", 0.0449, 0.533, 0.6456], ["H", "2i", 0.045, 0.8035, 0.661], ["H", "2i", 0.1001, 0.7486, 0.9914], ["H", "2i", 0.1368, 0.5654, 0.3114], ["H", "2i", 0.2083, 0.1826, 0.0887], ["H", "2i", 0.2378, 0.8042, 0.604], ["H", "2i", 0.3079, 0.3419, 0.2556], ["H", "2i", 0.2855, 0.7403, 0.179], ["H", "2i", 0.3148, 0.9961, 0.1647], ["H", "2i", 0.3139, 0.2943, 0.9033], ["H", "2i", 0.3976, 0.155, 0.3307], ["H", "2i", 0.4372, 0.2593, 0.155], ["H", "2i", 0.3915, 0.5101, 0.1343], ["H", "2i", 0.3867, 0.8263, 0.4136], ["H", "2i", 0.4094, 0.666, 0.4484], ["O", "2i", 0.1271, 0.0579, 0.2573], ["O", "2i", 0.2137, 0.9141, 0.3545], ["O", "2i", 0.3586, 0.0965, 0.6526], ["N", "2i", 0.3212, 0.5173, 0.5265], ["N", "2i", 0.4555, 0.755, 0.4183], ["Cl", "2i", 0.3004, 0.9232, 0.8412]], "relaxed_in": "r²SCAN+rVV10", "starting_structure": "a measured one from the Crystallography Open Database"}, "ground_state": {"method": "r²SCAN+rVV10", "program": "our DFT code", "energy_above_hull_meV_per_atom": 246, "magnetic_order": "none"}, "notes_on_the_results": {"notes": ["VASP then ran HSE06 on three of the defect's structures and on the perfect cell, with the atoms held. Those are the states that were stable in r²SCAN or might become so, and the hybrid hasn't tested any other charge. The valence-band top is the perfect cell's highest level, moved by r²SCAN's step from its k-point to the true top, and the gap of 3.5 eV is HSE06's by our DFT code.", "As the Fermi level rises through the gap, the defect's charge goes from +1 to 0, then −1. (+1/0) lies 1.09 eV above the valence-band top and 2.39 eV below the conduction-band bottom. (0/−1) lies 2.27 eV above the valence-band top and 1.21 eV below the conduction-band bottom.", "Counting from the valence-band top, the study from r²SCAN+rVV10's energies, in the same gap, has (+1/0) at 1.01 eV; (0/−1) at 2.05 eV.", "At a charge of +1, it has 1 C at 1.33 Å, where O had 1 C at 1.22 Å, and lies 0.3 Å off the site. At a charge of 0, with one unpaired electron and 58% of the atoms' spin on two C, it has 1 C at 1.37 Å, where O had 1 C at 1.22 Å, and lies 0.3 Å off the site. At a charge of −1, it has 1 C at 1.37 Å, where O had 1 C at 1.22 Å, and lies 0.4 Å off the site, and one Cl atom has moved 1.1 Å away from the defect's site.", "At a charge of 0, HSE06 leaves a force of 0.8 eV/Å, net of any in the perfect cell, on an atom, so that state might gain up to some tenths of an eV by relaxing.", "HSE06 often makes so wide a gap too narrow, by a few tenths of an eV or, in the widest, by over 2 eV, so levels may lie further from one edge or both than is given, and one just inside the true gap may be missed.", "The remaining notes are on the crystal's structure and ground state.", "The crystal's relaxation moved far from the starting structure.", "Its volume ends 8% smaller than in the measured structure from which it began. The calculation leaves out thermal and zero-point expansion."], "on_the_method": {"known_error": "Twenty donors' levels were 0.13 eV from measured ones on average, but the eight deeper than 0.1 eV were 0.3 off and the worst 1.2."}}, "run_times": {"this_property": ["Our DFT code, r²SCAN single point, 2 runs (80 atoms): 20 s (60 k-points) and 29 s (12 k-points) on 16 vCPUs.", "Our DFT code, r²SCAN single point with band energies, 3 runs (80 atoms): from 35 s (12 k-points, bands at 81 k-points) to 62 s (12 k-points, bands at 70 k-points) on 16 vCPUs, summing to 2.5 min.", "Our DFT code, HSE06 single point with band energies (80 atoms, 12 k-points, bands at 4 k-points): 6.3 min on 32 vCPUs (Intel Xeon).", "Our DFT code, r²SCAN DFPT Γ-point phonons, permittivity and Born charges with their ground state (80 atoms, 36 k-points, further k-points of its own for the field's response): 36 min on 16 vCPUs (Intel Xeon).", "pydefect, finite-size charge corrections, 14 runs: 2 to 4 s each on 4 vCPUs (AMD EPYC), summing to 37 s.", "Its runs, timed or not, include those on the perfect crystal, and the semilocal search for the defect's structures."]}}